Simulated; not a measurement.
{"formula": "Cu2MgSiTe3S", "space_group": "Cm", "property": "point defect", "of": {"defect": "F on S's site"}, "method": {"name": "r²SCAN+rVV10 supercell at one k-point, searched from several starting structures in PBEsol, corrected for its size, and set against HSE06's band edges", "program": "VASP 6.6.1, with our DFT code for the band edges and the permittivity, and pydefect 0.10.1 for the correction"}, "notes": ["Charges from +1 to −1 were calculated, in a supercell of 48 atoms whose images lie 10.9 Å apart. There, at one mean-value k-point, away from Γ, VASP relaxed eleven defect structures with PBEsol, and then, with r²SCAN+rVV10, the best at each charge that the defect held. A relaxation stops, often at its first step in the second functional, once it is predicted to gain under 4 meV more in the first or 8 meV in the second, and that gain is counted. One that runs out of steps may have up to 50 meV left. The size correction (after Kumagai and Oba) uses a static permittivity of 9.8 to 10.7 by axis.", "Only the nearest neighbours are listed, so longer bonds may be left out.", "The remaining notes are on the crystal's structure and ground state.", "r²SCAN+rVV10 puts Cu's and Ag's filled d levels too high, so such a compound's gap is typically 0.6 to 1.1 eV too narrow, and can close."], "caution": "Some of these results are doubtful; see the notes after them.", "structure": {"cell": {"a": 8.384, "b": 8.391, "c": 6.968, "beta": 125.8}, "sites": [["Cu", "4b", 0, 0.225, 0], ["Mg", "2a", 0.4545, 0, 0.4455], ["Si", "2a", 0.0048, 0, 0.4664], ["Te", "2a", 0.6314, 0, 0.2041], ["Te", "4b", 0.1253, 0.2365, 0.7413], ["S", "2a", 0.0916, 0, 0.2256]], "relaxed_in": "r²SCAN+rVV10", "starting_structure": "a calculated one from the Open Quantum Materials Database"}, "values": {"host_band_gap_eV": 1.72, "stable_charges": [1, -1], "transition_levels": [{"charges": "+1/-1", "above_valence_band_eV": 0.79, "below_conduction_band_eV": 0.93}], "formation_energy_with_fermi_level_at_valence_band_top_eV": {"+1": 1.42, "0": 2.69, "-1": 2.99}, "formation_energy_with_fermi_level_in_mid_gap_eV": 2.13, "growth_for_these_energies": {"favours_the_defect": "most", "chemical_potentials_from_elements_at_0_K_eV": {"F": -4.85, "S": -1.49}, "in_equilibrium_with": ["the phases into which the crystal would decompose, in its place", "solid Cu₄Si from our own calculations", "solid MgS from the Materials Project", "solid Si₂Te₃ from our own calculations", "solid Cu₃SiTe₄ from Alexandria", "solid MgF₂ from the Materials Project", "solid MgTe from the Materials Project"]}, "capture_of_a_carrier": {"charge_before": 0, "captures": "hole", "zero_phonon_line_eV": 1.27, "relaxation_energy_eV": 0.66, "mean_phonon_energy_meV": 20, "huang_rhys_factor": 32.4, "classical_barrier_to_nonradiative_capture_eV": 0.14, "emission_peak_if_radiative_eV": 0.61, "emission_width_at_300_K_eV": 0.45}}, "ground_state": {"method": "r²SCAN+rVV10", "program": "our DFT code", "energy_above_hull_meV_per_atom": 87, "magnetic_order": "none"}, "notes_on_the_results": {"notes": ["Aligned by the mean electrostatic potential, HSE06's valence-band top lies 0.47 eV below r²SCAN+rVV10's, and its conduction-band bottom 0.07 eV above r²SCAN+rVV10's, whose gap is 1.18 eV with the supercell's settings. These values leave out spin–orbit coupling, which narrows the ground state's gap by 0.08 eV. Unless it is said below, a deep level stays put while those edges move, so its depth changes by that edge's shift.", "The level (+1/−1) takes more than one electron at once (negative U), and there the charge 0 lies 0.48 eV higher.", "At a charge of +1, it has 1 Si at 1.74 Å and 1 Mg at 2.06 Å, where S had 1 Si at 2.18 Å, 2 Cu at 2.28 Å and 1 Mg at 2.48 Å (of which 2 Cu are now 3.68 Å away), and lies 0.8 Å off the site, and 2 Cu atoms have moved 0.9 Å away from the defect's site. At a charge of −1, it has 1 Mg at 1.83 Å and 1 Cu at 2.12 Å, where S had 1 Si at 2.18 Å, 2 Cu at 2.28 Å and 1 Mg at 2.48 Å (of which 1 Cu is now 2.82 Å away and 1 Si is now 3.02 Å away), and lies 1.2 Å off the site, and one Cu atom has moved 0.9 Å off its site.", "These energies put the crystal 87 meV per atom above its competing phases of other formulas, so it is taken as level with them, which narrows the chemical potentials' range or fixes them.", "At a charge of 0 the defect can capture a hole from the valence-band top, which frees 1.27 eV. The atoms then move, by 6.9 amu^½ Å in mass-weighted distance, and give 0.66 eV to phonons, so the emission peaks at 0.61 eV. By the forces that set off that motion, the phonons' mean energy is 20 meV, and so the Huang–Rhys factor is 32. That makes the band 0.27 eV wide at half its height in the cold, and 0.45 eV at 300 K. The two states' parabolas cross 0.14 eV up, which is the classical barrier to capture without light. Any error in HSE06's gap passes into these energies. This capture is at the level (+1/0), 1.27 eV above the valence-band top and 0.45 eV below the conduction-band bottom. That isn't among the levels above, since the state at a charge of 0 misses being stable by 0.48 eV where it comes nearest. In that state, with one unpaired electron and 52% of the atoms' spin on one Si and one Te, it has 1 Mg at 1.90 Å and 1 Si at 1.90 Å, where S had 1 Si at 2.18 Å, 2 Cu at 2.28 Å and 1 Mg at 2.48 Å (of which 2 Cu are now 3.56 to 3.59 Å away), and lies 0.9 Å off the site, and 2 Cu atoms have moved 0.8 Å away from the defect's site. Stiff modes rule the phonons' mean energy, so the Huang–Rhys factor is a lower bound. In our tests in GaN, this method's emission peaks were 0.15 to 0.9 eV too low.", "F₂ is taken as no richer than at 1000 K and 1 bar, and all else is at 0 K. No growth is in equilibrium with so unstable a crystal. Its own atoms' chemical potentials are on average 0.09 eV higher than those that are used, and one element's may be many times that, which would shift the formation energies, but not the levels."], "on_the_method": {"known_error": "Twenty donors' levels were 0.15 eV from measured ones on average, but the seven deeper than 0.1 eV were 0.4 off and the worst 1.4; formation energies were 0.5 eV off for Schottky and Frenkel pairs, nearly all in halides, and a like calculation of neutral oxygen vacancies was 0.8 eV off."}}, "run_times": {"this_property": ["Our DFT code, r²SCAN single point, 2 runs (8 atoms): 10 s (60 k-points) and 24 s (200 k-points) on 4 vCPUs (AMD EPYC).", "Our DFT code, r²SCAN single point with band energies, 2 runs (8 atoms, 60 k-points): 10 s (bands at 21 k-points) and 30 s (bands at 106 k-points) on 4 vCPUs (AMD EPYC).", "Our DFT code, HSE06 single point with band energies (8 atoms, 75 k-points, bands at 5 k-points): 2.0 min on 16 vCPUs (AMD EPYC).", "Our DFT code, r²SCAN single point with band energies (8 atoms, 100 k-points, bands at 4 k-points): 13 s on 4 vCPUs (AMD EPYC).", "Our DFT code, r²SCAN DFPT Γ-point phonons, permittivity and Born charges with their ground state (8 atoms, 120 k-points, further k-points of its own for the field's response): 71 s on 16 vCPUs (AMD EPYC).", "pydefect, finite-size charge corrections, 12 runs: 2 s each on 4 vCPUs (AMD EPYC), summing to 24 s.", "Its runs, timed or not, include those on the perfect crystal, and any on an element, but not those behind its hull of competing phases."]}}